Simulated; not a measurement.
{"material": "P4/mmm CuAu(001) on P6₃mc MoN(10-10)", "family": "joints between two conductors", "design": {"substrate": "MoN", "film": "CuAu", "fit": 1}, "method": "One abrupt interface between two stoichiometric slabs in vacuum, at 0 K, with the film strained to the substrate. Indices are on the axes of each space group's standard setting. Each crystal was relaxed beforehand in r²SCAN+rVV10 in VASP. The learned potential PET-MAD ranked its faces and endings, and with D3 chose the arrangement, and but for magnetic metals and some other magnets set the film's thinning and inner displacements and each slab's far face, which DFT holds as they are. r²SCAN+rVV10 in our DFT code (PAW, 480 eV, dipole correction) relaxed up to 6 Å on each side of the interface, and the same atoms of each slab alone, for up to three pairs of endings. The values are those of the pair with the highest work of separation less the cost of its two cuts, which is the potential's less what the bare slabs gain in DFT.", "check_against_measurements": {"summary": "The works were compared with published values for 30 pairs. The 6 pairs of solid elements, whose values rest on estimated surface energies, were 0.27 J/m² off (root mean square), but the 24 of a metal on a carbide, nitride or boride, mostly measured as liquid drops and then raised by 28% (the median by which the solid metals' calculated surface energies exceed their liquids' measured surface tensions), were 1.3 J/m² too high on average, and their differences hardly beat predicting none (1.15 against 1.26 J/m²). The work functions of 41 faces, nearly all of elements, were 0.31 eV off, and 0.11 eV too low on average. Works between other compounds, and the distance, are unchecked. About a fifth of the library was added after this comparison: most of its magnets, ordered alloys and semimetals, every crystal of over 24 atoms, and those with Pr, Nd or a noble gas.", "properties": {"work of separation": {"bar": "missed, with an error in a change of 1.18 J/m², against a bar of 0.45 and 1.44 for predicting no change", "least_change_taken_as_resolved": "1.45 J/m²"}, "contact potential": {"bar": "missed, with an error in a change of 0.41 eV, against a bar of 0.30 and 0.82 for predicting no change", "least_change_taken_as_resolved": "0.45 eV"}}}, "warnings": ["Nothing tests how far the two crystals would react in time, or whether this interface could be grown. Other faces, endings or oxygen contents can give very different values."], "caution": "Some of these results are doubtful; see the notes after them.", "substrate": {"formula": "MoN", "space_group": "P6_3mc", "face": "(10-10)", "cells_in_the_ending": 1, "outer_planes_before_relaxing": "N₂, Mo₄ at 0.8 Å, N₂ at 1.7 Å, N₂ at 2.5 Å", "on_the_relaxed_bare_face": "each element's outermost atom lies at a depth of 0.0 Å for N and 0.8 Å for Mo", "bare_work_function_eV": 4.41}, "film": {"formula": "CuAu", "space_group": "P4/mmm", "face": "(001)", "cells_in_the_ending": 1, "outer_planes_before_relaxing": "Cu, Au at 1.7 Å", "on_the_relaxed_bare_face": "each element's outermost atom lies at a depth of 0.0 Å for Cu and 1.5 Å for Au", "note": "The lattice lengths are the unstrained crystal's, and the bare levels the strained film's.", "bare_work_function_eV": 4.38}, "fit": "4 cells of CuAu(001) on 1 of MoN(10-10), with [010] along [0001], in 32.3 Å² and 80 atoms; the film is strained by −1.1% and −2.7% in the plane and +3.8% along its normal", "values": {"work_of_separation_J_per_m2": 3.11, "shortest_distance_across_A": 1.85, "contact_potential_eV": -0.03}, "standard_errors": {"work_of_separation_J_per_m2": 0.01}, "definitions": {"work_of_separation_J_per_m2": "The energy to part the interface into two relaxed slabs, with the film still strained.", "shortest_distance_across_A": "The shortest distance between an atom of the substrate and one of the film.", "contact_potential_eV": "The film's work function less the substrate's, on the bare faces that join.", "standard_errors": "Rough allowances for tied endings, a field in a slab, charge in r²SCAN's bands or a semimetal's gap on the k-mesh. They aren't statistical, and leave out the method's own error."}, "search": ["the learned potential PET-MAD, with D3's dispersion, relaxed 32 placings of 4 pairs of endings, and has a work of separation of 3.51 J/m² for this one", "MoN ends, before relaxing and in one cell of its face, in N₂, Mo₄ at 0.8 Å, N₂ at 1.7 Å, N₂ at 2.5 Å", "CuAu ends, before relaxing and in one cell of its face, in Cu, Au at 1.7 Å"], "other_endings": ["in the same DFT with MoN ending in another arrangement of the same planes, which ranks 0.01 J/m² behind: contact potential −0.02 eV and work of separation 3.10 J/m², with a bare work function of 4.40 eV for MoN and Cu–N nearest across (its joined cell's furthest atom, of N, moved 0.27 Å)", "in the same DFT with CuAu ending in Au, Cu at 1.7 Å, which ranks 1.06 J/m² behind: contact potential +0.57 eV and work of separation 2.06 J/m², with a bare work function of 4.99 eV for CuAu and Au–N nearest across (its joined cell's furthest atom, of Au, moved 0.28 Å)", "another pair of endings ties with the first, in this ranking or in the potential's alone, so its values could have come first"], "bonding": "shortest distance across 1.85 Å (Cu–N, the film's atom first); contacts within 1.17 times their covalent radii and 0.7 Å of both atoms' shortest: Cu–N 6.2 per nm² at 1.85–1.88 Å, Cu–Mo 24.8 per nm² at 2.79–3.11 Å", "structure": {"cell_A": [[5.637, 0.0, 0.0], [0.0, 5.733, 0.0], [0.0, 0.0, 40.96]], "symbols": "N N Mo Mo Mo Mo N N N N Mo Mo Mo Mo N N N N Mo Mo Mo Mo N N N N Mo Mo Mo Mo N N N N Mo Mo Mo Mo N N N N Mo Mo Mo Mo N N Au Cu Au Cu Au Cu Au Cu Au Cu Au Cu Au Cu Au Cu Au Cu Au Cu Au Cu Au Cu Au Cu Au Cu Au Cu Au Cu", "substrate_atoms": 48, "positions_from_the_learned_potential_A": [[4.21, 1.42, 6.7], [4.21, 4.3, 6.7], [2.94, 5.73, 7.4], [2.89, 2.86, 7.48], [5.54, 2.87, 7.43], [5.58, 5.73, 7.49], [1.4, 1.43, 7.92], [1.41, 4.3, 7.91], [4.28, 2.86, 9.02], [4.15, 5.73, 9.0], [0.03, 4.37, 9.74], [0.03, 1.35, 9.74], [2.78, 1.51, 9.8], [2.79, 4.21, 9.8], [1.3, 2.86, 10.61], [1.45, 5.73, 10.61], [4.26, 4.3, 11.43], [4.26, 1.43, 11.43], [2.83, 2.87, 12.15], [2.79, 0.0, 12.28], [5.61, 0.0, 12.28], [0.01, 2.87, 12.41], [1.46, 4.3, 13.11], [1.46, 1.43, 13.11], [4.27, 5.73, 13.93], [4.1, 2.87, 13.94], [0.01, 1.55, 14.7], [0.01, 4.18, 14.7], [2.83, 4.42, 14.83], [2.83, 1.32, 14.83], [1.27, 0.0, 15.58], [1.49, 2.87, 15.6], [4.22, 1.46, 16.42], [4.32, 4.32, 16.42], [2.81, 5.69, 17.14], [2.87, 2.96, 17.33], [0.02, 2.8, 17.25], [5.61, 0.09, 17.35], [1.52, 1.45, 18.04], [1.39, 4.33, 18.03], [4.31, 2.91, 18.91], [4.1, 0.05, 18.88], [0.01, 4.49, 19.64], [0.02, 1.36, 19.63], [2.83, 1.62, 19.76], [2.81, 4.21, 19.7], [1.24, 2.92, 20.32], [1.52, 0.04, 20.31], [0.39, 1.52, 34.26], [4.62, 2.95, 32.55], [0.39, 1.52, 30.78], [4.62, 2.96, 29.01], [0.39, 1.52, 27.23], [4.66, 2.96, 25.48], [0.35, 1.53, 23.61], [4.45, 2.95, 21.72], [3.21, 1.52, 34.26], [1.8, 2.95, 32.55], [3.21, 1.52, 30.78], [1.8, 2.96, 29.01], [3.21, 1.52, 27.23], [1.74, 2.96, 25.44], [3.25, 1.52, 23.8], [1.96, 2.94, 22.06], [0.39, 4.39, 34.26], [4.62, 0.09, 32.55], [0.39, 4.39, 30.78], [4.62, 0.09, 29.01], [0.39, 4.39, 27.23], [4.67, 0.08, 25.47], [0.34, 4.38, 23.58], [4.45, 0.1, 21.75], [3.21, 4.39, 34.26], [1.8, 0.09, 32.55], [3.21, 4.39, 30.78], [1.8, 0.09, 29.01], [3.21, 4.39, 27.23], [1.74, 0.08, 25.43], [3.24, 4.38, 23.79], [1.95, 0.1, 22.11]], "relaxed_positions_A": [[4.21, 1.42, 6.7], [4.21, 4.3, 6.7], [2.94, 5.73, 7.4], [2.89, 2.86, 7.48], [5.54, 2.87, 7.43], [5.58, 5.73, 7.49], [1.4, 1.43, 7.92], [1.41, 4.3, 7.91], [4.28, 2.86, 9.02], [4.15, 5.73, 9.0], [0.03, 4.37, 9.74], [0.03, 1.35, 9.74], [2.78, 1.51, 9.8], [2.79, 4.21, 9.8], [1.3, 2.86, 10.61], [1.45, 5.73, 10.61], [4.26, 4.3, 11.43], [4.26, 1.43, 11.43], [2.83, 2.87, 12.15], [2.79, 0.0, 12.28], [5.61, 0.0, 12.28], [0.01, 2.87, 12.41], [1.46, 4.3, 13.11], [1.46, 1.43, 13.11], [4.27, 5.73, 13.93], [4.1, 2.87, 13.94], [0.01, 1.55, 14.7], [0.01, 4.18, 14.7], [2.83, 4.42, 14.83], [2.83, 1.32, 14.83], [1.27, -0.0, 15.58], [1.48, 2.87, 15.59], [4.27, 1.45, 16.41], [4.28, 4.29, 16.42], [2.84, 5.73, 17.12], [2.79, 2.88, 17.29], [-0.02, 2.86, 17.24], [5.64, 0.01, 17.38], [1.45, 1.43, 18.04], [1.44, 4.31, 18.04], [4.29, 2.87, 18.89], [4.09, 0.01, 18.87], [-0.0, 4.45, 19.63], [-0.0, 1.3, 19.63], [2.84, 1.59, 19.76], [2.83, 4.15, 19.74], [1.24, 2.87, 20.35], [1.5, 0.0, 20.32], [0.39, 1.47, 34.36], [4.61, 2.9, 32.65], [0.39, 1.47, 30.88], [4.61, 2.9, 29.1], [0.39, 1.47, 27.33], [4.65, 2.9, 25.56], [0.35, 1.47, 23.69], [4.48, 2.89, 21.82], [3.2, 1.47, 34.36], [1.79, 2.9, 32.65], [3.21, 1.47, 30.88], [1.79, 2.9, 29.1], [3.2, 1.47, 27.33], [1.75, 2.9, 25.53], [3.23, 1.47, 23.86], [1.94, 2.89, 22.1], [0.39, 4.33, 34.36], [4.61, 0.03, 32.65], [0.39, 4.33, 30.88], [4.61, 0.03, 29.1], [0.39, 4.33, 27.33], [4.66, 0.03, 25.55], [0.35, 4.33, 23.67], [4.47, 0.04, 21.83], [3.2, 4.33, 34.36], [1.79, 0.03, 32.65], [3.21, 4.33, 30.88], [1.79, 0.03, 29.1], [3.2, 4.33, 27.33], [1.74, 0.03, 25.52], [3.23, 4.33, 23.84], [1.93, 0.05, 22.12]], "largest_force_eV_per_A": 0.064}, "notes_on_the_results": {"warnings": ["The calculated cell of CuAu differs in shape from its measured one by over 5%, so the fit and the strains may not be the real crystal's."]}, "run_times": ["structure search with the learned potential PET-MAD and D3 (80 atoms): 117 s on 16 vCPUs (AMD EPYC).", "r²SCAN+rVV10 relaxation of a slab in our DFT code, 7 runs (32 to 80 atoms): 47 to 474 s each on 16 vCPUs (AMD EPYC, Intel Xeon).", "r²SCAN+rVV10 single point of a slab in our DFT code, 7 runs (32 to 80 atoms): 27 to 277 s each on 16 vCPUs (AMD EPYC, Intel Xeon)."]}